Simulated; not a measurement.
{"formula": "CuPdAsSe2", "space_group": "Cmc2_1", "property": "relaxed structure and formation energy", "method": {"name": "r²SCAN", "program": "dft", "known_error": "On compounds other than oxides and halides in our tests, it missed measured formation enthalpies by 0.06 eV per atom and volumes by 1.6% on average. Its competing phases and elements may have used any of our builds. Put on one zero, their energies agreed within 0.13 meV per atom in nine of ten, but about one magnetic run in fifty ended in another state."}, "notes": ["A learned potential took the relaxation's first steps, and DFT finished it. No distortion of lower symmetry was looked for, except any that an order of spins or orbitals brings, so the crystal may be unstable against one.", "The hull is built from a list of measured and predicted phases of these elements, in the same method. Most of those were relaxed by a learned potential and then loosely by DFT, which in a few left the potential's cell as it was.", "In our tests the cohesive energies of 22 transition metals missed by 0.4 eV per atom on average, and a compound carries its elements' errors in proportion.", "The states at the Fermi level are averaged over about 0.1 eV.", "A label such as Se1 counts that element's sites, in the structure's order.", "Our list of phases has no other structure of this formula, so none was compared."], "values": {"formation_energy_eV_per_atom": -0.315, "energy_above_hull_meV_per_atom": 0, "cohesive_energy_eV_per_atom": 3.5, "band_gap_eV": 0.0, "states_at_fermi_level_per_eV_per_atom": 0.35, "unenhanced_sommerfeld_coefficient_mJ_per_K2_per_mol_of_atoms": 0.83, "density_g_per_cm3": 6.81, "volume_Å3_per_atom": 19.63, "magnetic_order": "none", "dimensions_of_bonding": 3, "is_polar": true, "nearest_neighbours_Å": {"Cu–Se": 2.35, "As–Se": 2.42, "Pd–As": 2.51}, "neighbours": {"Cu": "4 Se (2 at 2.35 and 2 at 2.39 Å) [CuSe₄ tetrahedron, angles 104 to 122°]", "Pd": "3 As at 2.51 Å and 3 Se (1 at 2.53 and 2 at 2.60 Å) [PdAs₃Se₃ octahedron, angles 81 to 102°]", "As": "1 Se at 2.42 Å and 3 Pd at 2.51 Å", "Se1": "2 Cu at 2.35 Å (96° apart) and 2 Pd at 2.60 Å", "Se2": "2 Cu at 2.39 Å, 1 As at 2.42 Å and 1 Pd at 2.53 Å"}, "shortest_distances_of_other_pairs_Å": {"Cu–Cu": 3.5, "Pd–Pd": 3.89}, "lowest_mixture_of_other_formulas": [{"formula": "PdAsSe", "space_group": "P2_13", "share_of_atoms": 0.6, "formation_energy_eV_per_atom": -0.383, "structure_is_from": "the Materials Project"}, {"formula": "CuSe", "space_group": "P-3m1", "share_of_atoms": 0.4, "formation_energy_eV_per_atom": -0.203, "structure_is_from": "our own calculations"}], "energy_above_that_mixture_meV_per_atom": -4}, "structure": {"cell": {"a": 3.889, "b": 16.486, "c": 6.124}, "sites": [["Cu", "4a", 0, 0.0511, 0], ["Pd", "4a", 0, 0.3206, 0.0154], ["As", "4a", 0, 0.2647, 0.3973], ["Se", "4a", 0, 0.0832, 0.6267], ["Se", "4a", 0, 0.3819, 0.6361]], "relaxed_in": "r²SCAN", "before_relaxation": {"source": "a calculated one, made by putting other elements into a structure from the Materials Project or the Crystallography Open Database and relaxing it with the learned potential PET-OMat", "space_group": "Cmc2_1", "cell": {"a": 3.974, "b": 16.475, "c": 6.162}, "sites": [["Cu", "4a", 0, 0.0514, 0], ["Pd", "4a", 0, 0.3208, 0.0173], ["As", "4a", 0, 0.2629, 0.3982], ["Se", "4a", 0, 0.0846, 0.6254], ["Se", "4a", 0, 0.3834, 0.6351]]}}, "notes_on_the_results": {"notes": ["Through its 4 Se, Cu shares corners with 4 Cu (Cu–Se–Cu 96 to 109°) and 6 Pd. Through its 3 Se, Pd shares corners with 6 Cu and 2 Pd (Pd–Se–Pd 97°). That count leaves out As.", "The formation energy is relative to fcc Cu, fcc Pd (ferromagnetic in r²SCAN, unlike the real metal; the moments lower that metal by about 10 meV per Pd atom), black As (not its usual form) and trigonal Se.", "No lower state came from starting with parallel or opposed spins."]}, "run_times": {"relaxation_and_ground_state": ["The learned potential PET-MAD, first guess at the structure, which DFT may not use (10 atoms): 9 s on 4 vCPUs (Intel Xeon).", "r²SCAN single point, 9 runs (10 atoms): from 12 s (162 k-points, light settings) to 33 s (162 k-points, spin-polarised, light settings) on 4 vCPUs (AMD EPYC), summing to 3.5 min.", "r²SCAN single point, 5 runs (spin-polarised, light settings): from 13 s (10 atoms, 162 k-points) to 1.7 min (20 atoms, 108 k-points) on 16 vCPUs, summing to 3.9 min.", "r²SCAN relaxation (10 atoms, 200 k-points, 5 steps): 11 s on 16 vCPUs (AMD EPYC).", "r²SCAN single point with band energies (10 atoms, 240 k-points, bands at 228 k-points): 77 s on 16 vCPUs (Intel Xeon).", "Together these used 1.7 vCPU-hours."]}}